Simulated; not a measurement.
{"formula": "MnWO4", "space_group": "P2_1/c", "property": "orbital make-up of the electronic states", "method": {"name": "r²SCAN+U (U = 1.7 eV on Mn and 3 eV on W), with Löwdin's projections of the states", "program": "our DFT code", "known_error": "In our tests on eleven compounds of Cr to Ni, VASP's U, which acts on other orbitals than our DFT code's, gave the d states 1 to 9 points more of the valence edge, in one made the lowest empty state another band's, and moved the d states' centre up by up to 0.4 eV and the anion's p down by up to 0.6 in the five where those were compared, while another choice of orbitals often changes a share by 10 to 60% of itself."}, "notes": ["Our DFT code projects the states on free atoms' orbitals, made orthogonal by Löwdin's method, and our own script averages over energy, so counts and shares are approximate.", "A shell's centre is the mean energy of the middle 80% of its filled states, over all its element's atoms, and its marks are the means around their 10% and 90% points. Its count includes its share of the bonds, so a formally empty shell has one too.", "What a shell has below the lowest energy that is counted, as in the 2s bands of N, O and F, is left out, so its count can be short.", "Energies are from the valence-band top, and states are counted down to −12 eV. A shell may have gaps between its marks, so its centre is a mean and needn't be a level. Weight in a distant band can pull a mark far out, and the centre too.", "The U lowers the filled states of the shell that it acts on and raises the empty ones, so these figures depend on its size.", "The shares of the highest filled and the lowest empty state are means over any states that are degenerate with them. Those within 0.3 eV can differ, since a flatter band nearby can outweigh that state.", "The rest of the states lies in shells that aren't named, such as most elements' outer s, or in no orbital, as between the atoms. Most metals' empty p shells aren't projected on, so their neighbours' counts and shares take in part of that weight.", "These states are calculated without spin–orbit coupling, which would split W 5d.", "The remaining notes are on the crystal's structure and ground state.", "In our tests on oxides of divalent Mn or Ni, the gap in r²SCAN with a U was mostly too narrow, by up to 1.8 eV.", "r²SCAN+U can choose the wrong magnetic order, or give one to a crystal that really has none."], "caution": "The crystal's structure or ground state is in some doubt; see the notes after the results.", "structure": {"cell": {"a": 5.669, "b": 4.76, "c": 5.571, "beta": 111.44}, "sites": [["Mn", "2a", 0, 0, 0], ["W", "2d", 0.5, 0, 0.5], ["O", "4e", 0.1851, 0.1755, 0.3834], ["O", "4e", 0.3751, 0.7234, 0.6866]], "relaxed_in": "r²SCAN+U (U = 1.7 eV on Mn and 3 eV on W)", "starting_structure": "a calculated one from the Alexandria database"}, "values": {"filled_shells": {"Mn 3d": {"electrons_per_atom": 5.1, "centre_eV": -2.48, "lower_mark_eV": -5.0, "upper_mark_eV": -0.4}, "W 5d": {"electrons_per_atom": 3.0, "centre_eV": -5.72, "lower_mark_eV": -7.6, "upper_mark_eV": -2.6}, "O 2p": {"electrons_per_atom": 5.0, "centre_eV": -4.09, "lower_mark_eV": -6.8, "upper_mark_eV": -1.8}}, "shares_within_0.3_eV_of_the_valence_band_top_percent": {"Mn 3d": 52, "O 2p": 35, "W 5d": 9, "the rest": 5}, "shares_within_0.3_eV_of_the_conduction_band_bottom_percent": {"W 5d": 83, "O 2p": 14, "Mn 3d": 2, "the rest": 2}, "shares_of_the_highest_filled_state_percent": {"Mn 3d": 56, "O 2p": 37, "W 5d": 2, "the rest": 5}, "shares_of_the_lowest_empty_state_percent": {"W 5d": 90, "O 2p": 9, "the rest": 1}}, "ground_state": {"method": "r²SCAN+U", "program": "our DFT code", "energy_above_hull_meV_per_atom": 95, "magnetic_order": "antiferromagnetic", "kind_of_order_is_decided_in_this_method": false}, "notes_on_the_results": {"notes": ["The remaining notes are on the crystal's structure and ground state.", "The crystal lies 95 meV per atom above another structure of this formula, a measured one (COD 9013908) in space group P2/c.", "The magnetic order is undecided, since the lowest states are too close to rank with confidence.", "The gap depends on the order: in r²SCAN+U and on the same k-points, another state, with a net moment of 5.0 μB per formula unit, has no gap.", "The electrons with a U may settle in several states, and this is the lowest that a search found in this cell."]}, "run_times": {"this_property": ["Our DFT code, r²SCAN+U single point with density of states (24 atoms, 108 k-points, 720-point k-mesh for the density of states, spin-polarised): 3.1 min on 16 vCPUs (Intel Xeon)."]}}